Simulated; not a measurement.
{"material": "amorphous Si₉₂Ti₈ oxide", "nominal_atomic_percent": {"O": 66.67, "Si": 30.67, "Ti": 2.67}, "how_its_cells_were_made": "The learned potential PET-MAD-S 1.6 cooled 6 melts of about 100 atoms (starting temperature 4400 to 4500 K) at 97 to 99 K/ps, with its pressure corrected to DFT's, to 45% of their starting temperature, and then to 300 K in a few ps. VASP, in r²SCAN+rVV10 without spin, then relaxed each glass's atoms and volume at 0 K. Springs kept the hot anions from pairing. So fast a quench leaves more disorder than a real glass has, and the composition may really crystallise or unmix.", "cells": 6, "density": {"method": "The volume that VASP's r²SCAN+rVV10 gave after the learned potential's quench.", "known_error": "It was 4% from the measured density (root mean square) in 45 oxide glasses and dense films.", "g_per_cm3": 2.27}, "thermal_conductivity": {"method": "Calculated by the harmonic theory of Allen and Feldman, in r²SCAN+rVV10 without spin, by our plane-wave PAW DFT code. That relaxed each cell's atoms again at its volume, to 0.003 eV/Å, and found its force constants by perturbation theory, at 500 eV and Γ. They were interpolated to 4×4×4 wavevectors, with the long-ranged forces of the Born charges. A mode's diffusivity sums its couplings to the others by the heat flux, and we gave that sum's delta function a Gaussian's standard deviation of 1.4 to 1.5 meV, which is four spacings of the lower half of the modes. The modes have Bose–Einstein statistics, and the structure is frozen at every temperature. Anharmonicity, the long free paths of sound waves, any electrons' heat and a film's interfaces are left out.", "known_error": "It usually reads low, and it failed its check on films. For about 55 bulk oxide glasses at room temperature, it gave a median 0.8 of the measured value, and 0.65 to 1.1 for eight in ten. About a quarter of those were measured as diffusivities, which we multiplied by our own heat capacities. For 19 oxide and nitride films the median was 0.8 too, but that range was 0.5 to 1.6, and it predicted the changes between one laboratory's films no better than assuming none. In–Zn and In–Ga–Zn oxides read 0.45 to 0.75, and no oxide of Hf or Zr could be checked. Other temperatures are nearly unchecked, and the cold values can be much lower still, as Si₃N₄'s was at 100 K.", "numerical_tests": "In tests on three to fourteen oxide cells each, other k-points, a higher cutoff or HSE06 moved the value at 300 K by under 2%. Twice the atoms moved Al₂O₃'s by 2%, and SiO₂'s by −1 ± 8%. VASP's force constants, with our own sum, agreed within 3% in two cells.", "cautions": ["Some of these results are doubtful; see the notes after them."], "at_300_k_w_per_m_k": 0.917, "its_standard_error_over_the_cells": 0.02, "by_cell_at_300_k_w_per_m_k": {"1": 0.942, "2": 0.932, "3": 0.927, "4": 0.848, "5": 0.947, "6": 0.909}, "thermal_diffusivity_at_300_k_mm2_per_s": 0.558, "by_temperature_w_per_m_k": {"100 K": 0.463, "150 K": 0.641, "200 K": 0.763, "250 K": 0.851, "300 K": 0.917, "400 K": 1.01, "500 K": 1.06, "600 K": 1.1}, "notes_on_the_results": {"cautions": ["In cell 5, some interpolated modes away from Γ are imaginary, and are left out."]}}, "minimum_thermal_conductivity": {"method": "Cahill and Pohl's formula, for comparison, with the speeds of sound from Voigt's averages of VASP's r²SCAN+rVV10 elastic constants. For those a learned potential proposed how the ions follow a strain.", "known_error": "For about 75 oxides and nitrides, the value at 300 K was a median 1.0 times the measured one, and 0.7 to 1.6 for eight in ten. Such cells' Young's moduli average about a fifth under the measured ones, so the speeds are probably a tenth low.", "longitudinal_and_transverse_speeds_km_per_s": [5.71, 3.45], "at_300_k_w_per_m_k": 1.0, "at_high_temperature_w_per_m_k": 1.2}, "thermodynamics": {"method": "Our harmonic sums over the same r²SCAN+rVV10 modes of our DFT code, at constant volume.", "known_error": "They weren't checked against measurements. They leave out anharmonicity, expansion, the glass transition and the configurational entropy.", "heat_capacity_j_per_g_k": {"100 K": 0.258, "150 K": 0.406, "200 K": 0.53, "250 K": 0.635, "300 K": 0.724, "400 K": 0.86, "500 K": 0.952, "600 K": 1.02}, "vibrational_entropy_at_300_k_j_per_k_and_mole_of_atoms": 14.2, "zero_point_energy_mev_per_atom": 103.0}, "vibrations": {"method": "Our sums over the same harmonic r²SCAN+rVV10 modes and Allen–Feldman diffusivities of our DFT code, with the cells pooled. A participation ratio is 1 where all atoms share a mode's energy equally.", "known_error": "They weren't checked against measurements. In four cells of various glasses, VASP's wavenumbers agreed within about 5 cm⁻¹ (root mean square). So small a cell describes the lowest band poorly, and overstates a localised mode's participation ratio.", "columns": ["per cent of the modes", "their mean diffusivity in mm²/s", "per cent of the conductivity at 300 K", "their mean participation ratio at Γ", "per cent of the infrared intensity at Γ, by the Born charges of every cell"], "by_wavenumber_per_cm": {"0 to 100": [6.2, 1.009, 18.7, 0.49, 0.0], "100 to 200": [11.2, 0.854, 27.4, 0.51, 0.1], "200 to 300": [12.0, 0.649, 20.8, 0.49, 0.8], "300 to 400": [13.6, 0.468, 15.3, 0.49, 3.9], "400 to 500": [11.7, 0.325, 8.0, 0.46, 10.7], "500 to 600": [5.1, 0.27, 2.4, 0.41, 2.8], "600 to 700": [5.1, 0.357, 2.6, 0.36, 2.8], "700 to 800": [6.4, 0.299, 2.1, 0.29, 4.2], "800 to 900": [7.6, 0.162, 1.1, 0.22, 9.2], "900 to 1000": [3.3, 0.086, 0.2, 0.1, 15.5], "1000 to 1100": [8.6, 0.16, 0.7, 0.21, 38.3], "1100 to 1200": [6.9, 0.247, 0.6, 0.23, 9.4], "1200 to 1300": [2.3, 0.194, 0.1, 0.09, 2.2]}}, "dielectric_response": {"method": "Perturbation theory in r²SCAN+rVV10 by our DFT code, on a shifted 2×2×2 mesh, with the ions' part from the harmonic modes at Γ. One soft mode can dominate that part in a cell, so these are medians over every cell.", "known_error": "These weren't themselves checked against measurements. In 356 oxide cells both constants were a median 2% above those of a method in VASP, whose static constant erred by about 25% against measured oxides. That one was 1.6 to 1.8 times too high for five of nine films with much La or Zr, and only 0.4 to 0.6 of the four highest measured constants, those of Nb₂O₅, SrTa₂O₆, LaLuO₃ and a bismuth borate.", "electronic_dielectric_constant": 2.25, "static_dielectric_constant": 4.14, "mean_born_charges_e": {"O": -1.65, "Si": 3.28, "Ti": 3.58}}, "run_times": ["r²SCAN+rVV10 relaxation, perturbation theory with a field and Allen–Feldman sums in our DFT code, 6 runs (99 to 102 atoms): 415 to 508 s each on 16 vCPUs (AMD EPYC)."]}